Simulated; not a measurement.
{"formula": "PbZrO4", "space_group": "I4_1/a", "property": "Raman spectrum", "method": {"name": "harmonic modes at Γ, from force constants, Born charges and Raman tensors by perturbation theory in r²SCAN, with Placzek's formula for a powder's areas at 532 nm and 300 K, off resonance", "program": "The DFT code, with our own scripts for the modes, their symmetries and their areas", "known_error": "In our tests on 40 insulators, half of 110 measured Raman lines were met within 1.4%, and nine in ten within 7%; the line of largest area was the one that is measured strongest in 8 of 10 crystals (whose spectra we took from memory), and no efficiency was set against a measured one."}, "notes": ["Strongest means of largest area. Widths aren't calculated, and a narrow line may stand taller.", "Only a few kinds of bond are examined in naming a mode's motion, so it may also stretch others.", "Wavevectors q are in the reciprocal axes of the conventional cell.", "The vibrations are calculated without spin–orbit coupling, which can shift them with such heavy atoms.", "The remaining notes are on the crystal's structure and ground state.", "The gap in r²SCAN is typically 20 to 30% too narrow, by our tests."], "caution": "Some of these results are doubtful; see the notes after them.", "values": {"lines_allowed_by_symmetry": 13, "strongest_line_cm-1": 653, "strongest_line_percent_of_area": 55, "strongest_line_efficiency_1e-9_per_cm_per_sr": 4000, "total_efficiency_1e-9_per_cm_per_sr": 7300, "lines": [{"frequency_cm-1": 73, "symmetry": "Bg", "area_percent_of_strongest": 1, "kinetic_energy_and_motion": "Pb 78%"}, {"frequency_cm-1": 111, "symmetry": "Eg", "area_percent_of_strongest": "<1", "kinetic_energy_and_motion": "Pb 81%, Zr 15%"}, {"frequency_cm-1": 182, "symmetry": "Ag", "area_percent_of_strongest": "<1", "kinetic_energy_and_motion": "O 100%"}, {"frequency_cm-1": 211, "symmetry": "Eg", "area_percent_of_strongest": 8, "kinetic_energy_and_motion": "Zr 79%"}, {"frequency_cm-1": 239, "symmetry": "Bg", "area_percent_of_strongest": 8, "kinetic_energy_and_motion": "Zr 78%, O 15%"}, {"frequency_cm-1": 267, "symmetry": "Bg", "area_percent_of_strongest": 2, "kinetic_energy_and_motion": "O 82%"}, {"frequency_cm-1": 294, "symmetry": "Ag", "area_percent_of_strongest": 17, "kinetic_energy_and_motion": "O 100%; stretches Zr–O"}, {"frequency_cm-1": 310, "symmetry": "Eg", "area_percent_of_strongest": 14, "kinetic_energy_and_motion": "O 93%"}, {"frequency_cm-1": 434, "symmetry": "Eg", "area_percent_of_strongest": 12, "kinetic_energy_and_motion": "O 97%; stretches Zr–O"}, {"frequency_cm-1": 511, "symmetry": "Bg", "area_percent_of_strongest": 3, "kinetic_energy_and_motion": "O 95%; stretches Zr–O"}, {"frequency_cm-1": 608, "symmetry": "Bg", "area_percent_of_strongest": 12, "kinetic_energy_and_motion": "O 98%; stretches Pb–O"}, {"frequency_cm-1": 653, "symmetry": "Ag", "area_percent_of_strongest": 100, "kinetic_energy_and_motion": "O 100%; stretches Pb–O"}, {"frequency_cm-1": 659, "symmetry": "Eg", "area_percent_of_strongest": 4, "kinetic_energy_and_motion": "O 98%; stretches Pb–O"}], "optical_modes_by_where_symmetry_allows_them": {"Raman": "3Ag + 5Bg + 5Eg", "infrared": "4Au + 4Eu", "neither Raman nor infrared": "3Bu"}, "mean_electronic_permittivity": 6.04}, "structure": {"origin_choice": 2, "cell": {"a": 5.209, "c": 10.763}, "sites": [["Pb", "4a", 0, 0.25, 0.125], ["Zr", "4b", 0, 0.25, 0.625], ["O", "16f", 0.2166, 0.0267, 0.7816]], "relaxed_in": "r²SCAN", "starting_structure": "a calculated one from the Open Quantum Materials Database"}, "ground_state": {"method": "r²SCAN", "program": "dft", "energy_above_hull_meV_per_atom": 47, "magnetic_order": "none"}, "notes_on_the_results": {"notes": ["In the vibration at 653 cm⁻¹, with the largest move of an atom taken as 0.1 Å, the first-order changes of length include +0.10 Å for Pb–O (2.09 Å long) and −0.07 to −0.04 Å for Zr–O (2.13 to 2.34 Å long, and changing most at 2.13).", "With a least direct gap of only 2.05 eV in r²SCAN, the Raman strengths are rough, and in our test a gap of 1.2 eV gave ZnO the wrong strongest line. They grow fast as a gap narrows, so any error in the gap shows in them, and a laser of 2.33 eV that is near the real gap, or above it, gives other strengths, by resonance.", "The lowest frequency is too near zero to tell whether the crystal would distort, since for such a vibration a real one under 20 cm⁻¹ can't be told from an imaginary one.", "The polar mode at 13 cm⁻¹ is so soft that a small error in the forces would move it far.", "Its harmonic spectrum, by frozen waves, has a mode of 47i cm⁻¹ at the zone-boundary point q = (0, 0, 1), so the crystal may distort at 0 K, and all of this is for the undistorted structure."]}, "run_times": {"this_property": ["r²SCAN DFPT Γ-point phonons, permittivity and Born charges with their ground state (12 atoms, 5×5×5 k-mesh, further k-points of its own for the field's response): 4 s on one H100 GPU.", "r²SCAN DFPT Γ-point phonons with their ground state (12 atoms, 432 k-points): 5 s on one H100 GPU.", "r²SCAN DFPT Raman tensors and χ⁽²⁾ with their ground state (12 atoms, 5×5×5 k-mesh, further k-points of its own for the field's response): 47 s on 16 vCPUs (AMD EPYC).", "Together these used 13 vCPU-minutes and 9 s of an H100."]}}